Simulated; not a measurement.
{"formula": "V6O13", "space_group": "C2/m", "property": "band gap", "method": {"name": "HSE06, without phonons or spin–orbit coupling", "program": "dft", "known_error": "In our tests HSE06 and r²SCAN disagreed on which magnets are half-metals, as on Co₂MnSi and Co₂FeSi, and we have no test of one spin's gap against measurement."}, "notes": ["HSE06 exaggerates a metal's splitting of the spins, and can make a half-metal of one that really has no such gap, or no moments.", "The calculation keeps the crystal's symmetry, so it could miss a gap that needs orbitals or charges to order, or atoms to pair.", "The remaining notes are on the crystal's structure and ground state.", "r²SCAN+U can choose the wrong magnetic order, or give one to a crystal that really has none.", "A U can give moments to a compound with one d electron that really has none, as it does the metal SrVO₃, and VO₂, whose ions really pair."], "caution": "The crystal's structure or ground state is in some doubt; see the notes after the results.", "values": {"band_gap_eV": 0.0, "gap_of_one_spin_eV": 3.71, "sizes_of_the_largest_moments_within_atomic_spheres_μB": {"V": 0.82, "O": 0.23}}, "measured": ["Measured on V6O13 (phase not stated): band gap 0.12 eV (100 K, insulating phase, approximate, angle-integrated photoemission gap, soft X-ray photoemission)."], "structure": {"cell": {"a": 11.914, "b": 3.663, "c": 10.146, "beta": 100.83}, "sites": [["V", "4i", 0.0868, 0, 0.6385], ["V", "4i", 0.1474, 0, 0.0019], ["V", "4i", 0.2125, 0, 0.364], ["O", "2a", 0, 0, 0], ["O", "4i", 0.0607, 0, 0.4069], ["O", "4i", 0.1135, 0, 0.8033], ["O", "4i", 0.1772, 0, 0.1988], ["O", "4i", 0.2483, 0, 0.591], ["O", "4i", 0.3196, 0, 0.9991], ["O", "4i", 0.3806, 0, 0.3852]], "relaxed_in": "r²SCAN+U (U = 1 eV on V)", "starting_structure": "a calculated one from the Alexandria database"}, "ground_state": {"method": "r²SCAN+U", "program": "dft", "energy_above_hull_meV_per_atom": 0, "band_gap_eV": 0.0, "magnetic_order": "ferromagnetic", "kind_of_order_is_decided_in_this_method": false}, "notes_on_the_results": {"notes": ["It is a half-metal in HSE06: the minority spin has a gap of 3.71 eV, with the Fermi level about 2.5 eV above the gap's lower edge.", "In r²SCAN+U it is a half-metal too.", "The remaining notes are on the crystal's structure and ground state.", "The crystal's relaxation began in space group P2_1/c with 38 atoms in the primitive cell, and ended within 0.03 Å of the higher symmetry of space group C2/m.", "The magnetic order is undecided, since the lowest states are too close to rank with confidence.", "The crystal comes out as a metal with its U, which suits insulators: a U favours moments, and an order of charges or orbitals that would open a gap can be missed."]}, "run_times": {"this_property": ["HSE06 single point with band energies, 2 runs (19 atoms, 96 k-points, bands at 8 k-points, spin-polarised): 90 s to 1.9 min each on 16 vCPUs (AMD EPYC).", "PBEsol+U single point, 4 runs (19 atoms, 15 k-points, spin-polarised): 7 to 21 s each on 4 vCPUs (AMD EPYC), summing to 50 s.", "PBEsol+U search for the lowest filling of the orbitals (19 atoms, 15 k-points, spin-polarised, light settings): 51 s on 4 vCPUs (AMD EPYC).", "Together these used 61 vCPU-minutes."]}}